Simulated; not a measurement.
{"material": "amorphous SiO₂/largely crystalline HfO₂ with an oxide layer of 75% La and 25% Rb", "family": "dipole layers between amorphous silica and largely crystalline hafnia", "design": {"dopant": "Rb", "codopant": "La", "share": 75}, "added_cations_1e14_per_cm2": {"La": 5.44, "Rb": 1.81}, "method": "Learned potentials made this structure. NEP89 quenched the two films, and PET-MAD relaxed them, and then, with every mass set to 25 u, melted the middle of the stack at 5000 K, held it at 3200 K for 4.5 ps, cooled it to 1400 K in 9 ps and then to 100 K, and relaxed it. r²SCAN at 500 eV (PAW, Γ point, dipole correction) then relaxed it for up to 12 steps, towards 0.12 eV/Å. Atoms tagged 0 stayed where the potentials put them, and those tagged 2 moved as one body. The undoped stacks' and crystalline oxides' values were calculated beforehand in the DFT code, with the same PAW files. A threshold shift is the vacuum step of a blank, which is the same stack with a layer of HfO₂, less this stack's.", "check_against_measurements": "This method missed its check: for six elements, differences between mean shifts were 0.32 V off, where 0.25 was allowed and predicting no change gives 0.44. That supports a large change's direction, and not its size. The other quantities are unchecked. No measured shift was compared for Rb.", "limits": "There is no silicon channel, gate metal or fixed charge, and the layer was put at the interface by hand. The potentials have no explicit long-range electrostatics. PET-MAD's energies favour large dipoles more than r²SCAN's do, so it probably exaggerates differences between layers. The slab's free faces can set its gap. The melt's height is fixed by an assumed volume for each oxide, which the added thickness mostly repeats.", "note": "This is one small glass. Its step scatters from glass to glass by 0.6 to 1.2 V, depending on the layer, so only the mean of many is a prediction. A state's shares are as the DFT code divides it among the atoms, and another division would give other shares.", "zero_of_the_shifts": "The blank only adds HfO₂ to HfO₂, which should shift nothing, yet its vacuum step lies 0.26 ± 0.05 V from that of the stack with no layer, for an unknown cause. So the zero of these shifts is unsure by about that much, and those from the blank were mostly more negative than the measured ones.", "threshold_shift_of_all_cells_V": {"mean": -1.153, "standard_error": 0.085, "cells": 126, "mean_from_the_stack_with_no_layer": -0.885}, "r2SCAN": {"vacuum_step_hafnia_less_silica_eV": -0.917, "slab_gap_eV": 3.777, "highest_filled_state_shares": {"O": 0.92, "Si": 0.01, "Hf": 0.01, "La": 0.06, "Rb": 0.01}, "lowest_empty_state_shares": {"O": 0.39, "Si": 0.0, "Hf": 0.61, "La": 0.0, "Rb": 0.0}, "threshold_shift_V": -0.944, "largest_force_left_eV_per_angstrom": 0.883, "dopants": {"La": {"effective_coordination_number": 4.87, "oxygen_bond_angstrom": 2.39, "share_of_its_oxygens_on_Si": 0.36, "share_of_its_oxygens_on_Hf": 0.59}, "Rb": {"effective_coordination_number": 5.65, "oxygen_bond_angstrom": 2.97, "share_of_its_oxygens_on_Si": 0.92, "share_of_its_oxygens_on_Hf": 0.25}}, "Si_O_Si_bridges": 43, "oxygens_on_one_Si": 10, "O_O_bonds": 0}, "structure_from_the_learned_potentials": {"cell_angstrom": [10.5, 10.5, 29.0], "elements": "O O O O Si O Si O O O O O Si O O Si Si Si O Si Si O O O Si O Si O O Si O O O Si O O O O O Si Si O O Si O O O O O Si Si O O O O O O Si Si O Si O O O Si Si O O Si O O Si O Hf Hf O O O O O O O O O O O O Hf O O Hf Hf O O O Hf Hf O O Hf O Hf Hf O Hf Hf Hf Hf O O Hf O Hf O O O O O O O O O O Hf O O O O Hf Hf Hf Hf O O O O Hf O Hf O O Hf O O O La O O O La O La La O La La Rb O Rb O O O", "tags": "010011110010000101000110111100010010000011101100100010111111000110101101212112222211122112221222111211121121112222121111211121222112122222212111111111111111111111", "positions_angstrom": [[7.958, 3.794, 7.435], [5.518, 0.338, 11.477], [5.118, 6.359, 5.135], [9.864, 5.05, 5.884], [2.947, 9.687, 9.422], [0.916, 2.894, 9.658], [4.509, 4.396, 9.901], [9.336, 2.741, 13.304], [9.252, 0.925, 7.587], [0.346, 1.408, 5.454], [8.544, 4.623, 11.675], [6.62, 9.999, 7.449], [1.799, 3.466, 8.398], [5.679, 4.941, 7.224], [5.818, 0.955, 5.276], [8.467, 6.248, 11.723], [1.825, 1.175, 6.131], [7.156, 0.509, 11.393], [1.164, 7.209, 6.342], [4.845, 2.131, 5.827], [5.746, 4.946, 5.591], [5.971, 3.721, 9.468], [7.603, 0.285, 9.826], [1.703, 10.051, 6.137], [0.868, 1.37, 10.272], [4.768, 9.144, 13.429], [9.474, 6.614, 14.7], [6.899, 6.653, 11.507], [5.318, 7.782, 7.465], [0.31, 5.913, 6.916], [3.46, 8.271, 5.79], [3.246, 0.658, 12.608], [8.858, 8.914, 8.616], [5.643, 9.071, 8.398], [3.374, 9.088, 10.915], [2.117, 8.838, 8.216], [7.311, 4.863, 5.127], [4.976, 3.59, 5.075], [1.847, 2.175, 7.419], [2.095, 8.552, 6.617], [8.873, 7.324, 9.006], [1.497, 3.395, 13.531], [10.166, 0.374, 9.856], [9.296, 1.217, 5.957], [9.049, 6.853, 13.086], [3.284, 3.948, 8.897], [4.357, 10.012, 8.716], [9.771, 6.56, 7.942], [7.427, 6.568, 8.943], [6.4, 3.652, 7.908], [5.002, 7.804, 5.865], [8.697, 2.614, 5.381], [9.37, 6.992, 10.546], [8.28, 0.032, 5.408], [7.826, 10.168, 12.584], [6.89, 3.51, 13.586], [6.034, 8.456, 9.838], [8.91, 0.017, 8.91], [8.031, 3.286, 12.476], [4.869, 6.019, 9.837], [6.719, 10.214, 5.812], [3.318, 1.574, 5.553], [5.481, 2.404, 7.337], [0.632, 1.495, 11.858], [0.408, 2.251, 13.282], [8.514, 4.124, 5.939], [2.18, 0.568, 9.766], [6.064, 8.851, 5.187], [6.234, 6.853, 10.028], [0.551, 6.86, 14.878], [1.253, 4.799, 7.649], [4.212, 9.993, 12.135], [6.259, 2.473, 22.101], [8.918, 9.593, 19.712], [7.724, 2.471, 23.494], [2.456, 0.999, 19.766], [10.234, 4.255, 20.268], [1.006, 5.973, 22.104], [1.007, 9.478, 22.101], [1.009, 2.476, 22.111], [8.982, 9.486, 21.904], [3.77, 7.727, 23.86], [9.95, 9.797, 18.003], [10.446, 2.498, 18.28], [2.055, 1.015, 16.841], [6.576, 4.219, 23.923], [3.734, 9.488, 21.905], [0.963, 0.597, 18.41], [6.321, 4.522, 16.532], [3.769, 4.225, 23.871], [5.146, 7.722, 22.395], [7.729, 5.97, 23.493], [9.91, 5.647, 18.038], [1.332, 7.726, 23.913], [8.985, 2.474, 21.912], [5.14, 0.724, 22.393], [6.256, 4.248, 18.464], [7.605, 2.548, 17.992], [3.674, 4.137, 14.593], [10.39, 0.726, 22.396], [4.974, 0.705, 20.275], [5.841, 7.769, 18.208], [3.551, 9.672, 19.775], [6.582, 7.721, 23.919], [3.499, 5.817, 19.796], [6.35, 0.734, 18.24], [7.729, 9.475, 23.49], [3.821, 2.453, 19.844], [10.215, 0.711, 20.256], [5.061, 2.448, 18.28], [2.479, 5.973, 23.49], [6.256, 9.473, 22.105], [2.477, 2.475, 23.498], [9.016, 4.225, 23.867], [4.727, 9.734, 18.137], [1.325, 0.723, 23.922], [2.015, 4.078, 16.776], [4.691, 5.833, 18.204], [1.946, 9.244, 18.735], [7.156, 6.335, 18.813], [9.016, 0.723, 23.868], [9.73, 7.732, 20.169], [4.948, 4.255, 20.268], [8.89, 5.873, 19.75], [6.573, 0.724, 23.919], [5.617, 7.83, 16.262], [3.767, 0.726, 23.867], [1.328, 4.227, 23.925], [10.394, 7.726, 22.391], [8.91, 2.481, 19.692], [2.269, 2.614, 15.38], [10.393, 4.223, 22.399], [6.56, 0.307, 16.307], [8.983, 5.976, 21.907], [9.021, 7.727, 23.86], [3.736, 5.971, 21.907], [2.478, 9.478, 23.488], [3.734, 2.478, 21.913], [5.141, 4.22, 22.398], [1.91, 6.25, 18.738], [6.258, 5.969, 22.108], [0.93, 4.368, 18.42], [4.53, 7.755, 20.049], [2.738, 7.887, 16.179], [2.476, 3.962, 19.704], [0.679, 7.707, 17.159], [8.749, 7.881, 15.447], [3.905, 1.574, 15.069], [0.651, 1.36, 14.603], [7.02, 9.135, 14.649], [7.465, 2.129, 11.509], [4.613, 2.604, 13.053], [3.974, 5.817, 15.929], [7.728, 4.141, 19.923], [3.788, 9.902, 15.839], [8.027, 3.289, 15.676], [0.304, 9.37, 13.026], [4.078, 4.052, 11.379], [1.976, 5.729, 12.368], [7.215, 9.142, 18.698], [7.726, 0.816, 19.796], [8.996, 5.154, 15.143]]}, "structure_after_r2SCAN": {"cell_angstrom": [10.5, 10.5, 29.0], "elements": "O O O O Si O Si O O O O O Si O O Si Si Si O Si Si O O O Si O Si O O Si O O O Si O O O O O Si Si O O Si O O O O O Si Si O O O O O O Si Si O Si O O O Si Si O O Si O O Si O Hf Hf O O O O O O O O O O O O Hf O O Hf Hf O O O Hf Hf O O Hf O Hf Hf O Hf Hf Hf Hf O O Hf O Hf O O O O O O O O O O Hf O O O O Hf Hf Hf Hf O O O O Hf O Hf O O Hf O O O La O O O La O La La O La La Rb O Rb O O O", "tags": "010011110010000101000110111100010010000011101100100010111111000110101101212112222211122112221222111211121121112222121111211121222112122222212111111111111111111111", "positions_angstrom": [[7.958, 3.794, 7.435], [5.476, 0.47, 11.375], [5.118, 6.359, 5.135], [9.864, 5.05, 5.884], [2.938, 9.72, 9.41], [0.897, 2.926, 9.65], [4.474, 4.427, 9.823], [9.232, 2.539, 13.314], [9.252, 0.925, 7.587], [0.346, 1.408, 5.454], [8.738, 4.601, 11.67], [6.62, 9.999, 7.449], [1.799, 3.466, 8.398], [5.679, 4.941, 7.224], [5.818, 0.955, 5.276], [8.416, 6.203, 11.655], [1.825, 1.175, 6.131], [7.118, 0.612, 11.275], [1.164, 7.209, 6.342], [4.845, 2.131, 5.827], [5.746, 4.946, 5.591], [5.954, 3.754, 9.462], [7.54, 0.296, 9.724], [1.703, 10.051, 6.137], [0.846, 1.41, 10.28], [4.99, 9.028, 13.204], [9.43, 6.837, 14.535], [6.83, 6.41, 11.35], [5.318, 7.782, 7.465], [0.31, 5.913, 6.916], [3.46, 8.271, 5.79], [3.438, 0.556, 12.925], [8.858, 8.914, 8.616], [5.643, 9.071, 8.398], [3.352, 9.186, 10.923], [2.117, 8.838, 8.216], [7.311, 4.863, 5.127], [4.976, 3.59, 5.075], [1.847, 2.175, 7.419], [2.095, 8.552, 6.617], [8.837, 7.322, 8.966], [1.128, 3.676, 13.453], [10.107, 0.431, 9.911], [9.296, 1.217, 5.957], [8.818, 6.992, 12.984], [3.301, 3.917, 8.807], [4.357, 10.012, 8.716], [9.771, 6.56, 7.942], [7.391, 6.589, 8.82], [6.4, 3.652, 7.908], [5.002, 7.804, 5.865], [8.697, 2.614, 5.381], [9.312, 6.978, 10.496], [8.28, 0.032, 5.408], [7.811, 10.288, 12.451], [6.862, 3.624, 13.353], [6.029, 8.434, 9.835], [8.9, 0.021, 8.903], [8.09, 3.268, 12.378], [4.793, 6.046, 9.682], [6.719, 10.214, 5.812], [3.318, 1.574, 5.553], [5.481, 2.404, 7.337], [0.742, 1.543, 11.881], [0.372, 2.262, 13.32], [8.514, 4.124, 5.939], [2.139, 0.593, 9.735], [6.064, 8.851, 5.187], [6.192, 6.81, 9.914], [0.488, 7.206, 14.54], [1.253, 4.799, 7.649], [4.318, 9.992, 12.1], [5.854, 3.184, 21.668], [8.559, 10.299, 19.272], [7.319, 3.182, 23.06], [2.005, 1.586, 19.664], [9.836, 4.972, 19.84], [0.601, 6.685, 21.671], [0.602, 10.189, 21.668], [0.604, 3.188, 21.677], [8.577, 10.198, 21.47], [3.365, 8.438, 23.427], [9.622, 10.569, 17.591], [9.947, 3.271, 17.819], [1.995, 2.432, 17.085], [6.171, 4.93, 23.49], [3.328, 10.199, 21.471], [0.624, 1.404, 18.143], [6.08, 5.155, 16.158], [3.364, 4.936, 23.437], [4.741, 8.433, 21.961], [7.324, 6.682, 23.059], [9.546, 6.419, 17.643], [0.926, 8.437, 23.48], [8.58, 3.186, 21.478], [4.735, 1.435, 21.96], [5.852, 4.942, 18.078], [7.164, 3.213, 17.717], [3.475, 4.703, 14.216], [9.985, 1.438, 21.962], [4.575, 1.398, 19.817], [5.453, 8.443, 17.89], [3.182, 10.376, 19.347], [6.177, 8.433, 23.486], [3.096, 6.491, 19.378], [5.966, 1.402, 17.893], [7.324, 10.186, 23.056], [3.325, 3.113, 19.35], [9.833, 1.459, 19.831], [4.672, 3.146, 17.878], [2.074, 6.685, 23.056], [5.851, 10.184, 21.671], [2.072, 3.186, 23.065], [8.611, 4.937, 23.434], [4.391, 10.406, 17.718], [0.92, 1.435, 23.489], [1.762, 5.104, 16.367], [4.283, 6.529, 17.766], [1.659, 10.076, 18.115], [6.756, 7.032, 18.452], [8.611, 1.434, 23.435], [9.372, 8.453, 19.749], [4.504, 4.91, 19.841], [8.513, 6.594, 19.334], [6.168, 1.435, 23.486], [5.34, 8.471, 15.942], [3.362, 1.438, 23.433], [0.923, 4.939, 23.492], [9.989, 8.438, 21.958], [8.498, 3.207, 19.317], [2.168, 3.429, 15.249], [9.988, 4.934, 21.966], [6.428, 1.008, 15.983], [8.578, 6.688, 21.474], [8.616, 8.439, 23.427], [3.331, 6.682, 21.474], [2.072, 10.189, 23.055], [3.328, 3.19, 21.479], [4.736, 4.931, 21.965], [1.474, 7.014, 18.456], [5.852, 6.681, 21.675], [0.531, 5.095, 17.952], [4.128, 8.447, 19.648], [2.431, 8.596, 15.724], [2.042, 4.656, 19.246], [0.374, 8.431, 16.796], [8.725, 8.126, 15.301], [3.756, 2.264, 15.015], [0.886, 1.436, 14.601], [7.006, 9.518, 14.59], [7.516, 2.206, 11.318], [4.604, 2.876, 13.016], [3.659, 6.596, 15.428], [7.328, 4.872, 19.534], [3.493, 10.494, 15.308], [7.781, 3.68, 15.545], [0.133, 9.363, 12.67], [3.944, 4.143, 11.279], [1.739, 5.811, 12.031], [6.869, 9.797, 18.309], [7.347, 1.483, 19.426], [9.085, 5.35, 15.006]]}, "run_times": ["melt and quench of 2 cells with the learned potential PET-MAD, 64 runs (162 atoms): 1,971 to 5,144 s each on 4 vCPUs (AMD EPYC, Intel Xeon).", "r²SCAN relaxation, 126 runs (162 atoms): 99 to 1,410 s each on 16 vCPUs (AMD EPYC, Intel Xeon).", "HSE06 single point, 4 runs (162 atoms): 381 to 1,614 s each on 16 vCPUs (AMD EPYC, Intel Xeon)."]}